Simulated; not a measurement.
{"formula": "Cu2ZnSiTe2Se2", "space_group": "Fmm2", "property": "piezoelectric response", "method": {"name": "r²SCAN, from the Berry phases and stresses of strained cells, the Born charges and the vibrations at Γ, at 0 K", "program": "dft", "known_error": "In our tests of r²SCAN on three crystals like wurtzite, d₃₃ was 2 to 20% from the measured one, and a soft crystal's coefficients, or those whose electrons' and atoms' parts largely cancel, can be much further off."}, "notes": ["The coefficients are the independent ones of one domain, in Voigt's notation, with x along a and y in the plane of a and b. e is for a held strain, and d for a free crystal. Both change sign in the inverted crystal.", "The values leave out spin–orbit coupling.", "The remaining notes are on the crystal's structure and ground state.", "r²SCAN puts Cu's and Ag's filled d levels too high, so such a compound's gap is typically 0.6 to 1.1 eV too narrow, and can close."], "caution": "Some of these results are doubtful; see the notes after them.", "values": {"largest_longitudinal_e_C_per_m2": 0.12, "largest_longitudinal_d_pC_per_N": 1.4, "largest_shear_d_pC_per_N": 2.3, "size_of_hydrostatic_d_pC_per_N": 0.5, "largest_longitudinal_g_mV_m_per_N": 12.6, "largest_thickness_coupling_k2_percent": 0.1, "largest_shear_thickness_coupling_k2_percent": 0.2, "largest_clamped_film_e31f_C_per_m2": 0.1, "largest_harvesting_figure_GPa": 0.1, "e_C_per_m2": {"e15": 0.09, "e24": -0.04, "e31": 0.11, "e32": -0.08, "e33": 0.04}, "d_pC_per_N": {"d15": 2.2, "d24": -1.1, "d31": 1.2, "d32": -1.2, "d33": 0.5}, "elastic_constants_GPa": {"C11": 103, "C12": 29.2, "C13": 50.9, "C22": 114, "C23": 50.1, "C33": 86.9, "C44": 38.5, "C55": 39.9, "C66": 18.6}}, "structure": {"cell": {"a": 8.094, "b": 8.215, "c": 11.456}, "sites": [["Cu", "8b", 0.25, 0.25, 0], ["Zn", "4a", 0, 0, 0.2297], ["Si", "4a", 0, 0, 0.7298], ["Te", "8c", 0, 0.2421, 0.8653], ["Se", "8d", 0.2351, 0, 0.6103]], "relaxed_in": "r²SCAN", "starting_structure": "a calculated one from the Open Quantum Materials Database"}, "ground_state": {"method": "r²SCAN", "program": "dft", "energy_above_hull_meV_per_atom": 48, "magnetic_order": "none"}, "notes_on_the_results": {"notes": ["The longitudinal e is largest in size along (x, y, z) = (0.78, 0.00, 0.63), at +0.12 C/m². Of that, +0.74 comes from the electrons with the atoms held, and −0.62 from the atoms' shifts.", "A plate's most nearly longitudinal thickness vibration has a coupling k² of up to 0.1%, with the plate's normal along (x, y, z) = (0.76, 0.00, 0.65). Along it, the static permittivity with the cell held is 12.5, and the stiffness against stretching is 114 GPa. A shear thickness vibration's k² is up to 0.2%, with the normal along a. Its motion is along (x, y, z) = (0.00, 0.00, 1.00), with an e of 0.09 C/m² in size and a stiffness at zero field of 39.9 GPa. The static permittivity along that normal is 13.3.", "In a film that its substrate holds in the plane, the transverse coefficient e₃₁,f, which is the charge on its faces for a stretch in the plane, is up to 0.10 C/m² in size, with the film's normal along c. With that normal, e₃₁,f is −0.10 C/m² for a stretch along (x, y, z) = (0.00, 1.00, 0.00), against +0.08 for one across that. Of the −0.10, −0.55 comes from the electrons with the atoms held, and +0.45 from the atoms' shifts. The harvesting figure e₃₁,f²/ε is up to 0.10 GPa, with the normal along c, where the film's relative permittivity is 11.5.", "In size, the largest longitudinal d is 1.4 pC/N, along (x, y, z) = (0.78, 0.00, 0.63). The largest voltage coefficient g of a plate with electrodes on its faces, which is d over the free crystal's permittivity, both along its normal, is 12.6 mV m/N, along (x, y, z) = (0.76, 0.00, 0.65). The largest shear coefficient of any cut is 2.3 pC/N in size, with the field along c, and the shear in the plane normal to the field. The hydrostatic coefficient, which is the polarisation that an equal pressure on all sides gives, is 0.5 pC/N in size. For a field along the polar axis, in whichever sense gives the larger result, the least of the three principal strain coefficients is −1.2 pC/N.", "The electrons' and the atoms' parts largely cancel, so e and the figures that follow from it are rough."]}, "run_times": {"this_property": ["r²SCAN DFPT Γ-point phonons, permittivity and Born charges with their ground state (8 atoms, 200 k-points, further k-points of its own for the field's response): 2.0 min on 16 vCPUs (AMD EPYC).", "r²SCAN single point with Berry-phase polarisation (8 atoms, 8×8×8 k-mesh): 1.7 min on 4 vCPUs (AMD EPYC).", "r²SCAN single point with Berry-phase polarisation, 6 runs (8 atoms, 8×8×8 k-mesh): 51 to 66 s each on 16 vCPUs, summing to 5.8 min.", "Together these used 2.2 vCPU-hours."]}}